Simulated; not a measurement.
{"formula": "Nd2As4O9", "space_group": "P-1", "property": "orbital make-up of the electronic states", "method": {"name": "r²SCAN, with Löwdin's projections of the states", "program": "our DFT code", "known_error": "In our tests on 61 crystals, our DFT code and VASP agreed within 0.05 eV on a centre and 1 point on a share nine times in ten, but another choice of orbitals often changes a share by 10 to 60% of itself, and typically moves a centre by 0.1 eV, or by 0.3 for an early metal's d and 0.7 for a metal's p."}, "notes": ["Our DFT code projects the states on free atoms' orbitals, made orthogonal by Löwdin's method, and our own script averages over energy, so counts and shares are approximate.", "A shell's centre is the mean energy of the middle 80% of its filled states, over all its element's atoms, and its marks are the means around their 10% and 90% points. Its count includes its share of the bonds, so a formally empty shell has one too.", "What a shell has below the lowest energy that is counted, as in the 2s bands of N, O and F, is left out, so its count can be short.", "Energies are from the valence-band top, and states are counted down to −12 eV, or −17 for As 4s. A shell may have gaps between its marks, so its centre is a mean and needn't be a level. Weight in a distant band can pull a mark far out, and the centre too.", "The shares of the highest filled and the lowest empty state are means over any states that are degenerate with them. Those within 0.3 eV can differ, since a flatter band nearby can outweigh that state.", "The rest of the states lies in shells that aren't named, such as most elements' outer s, or in no orbital, as between the atoms. Most metals' empty p shells aren't projected on, so their neighbours' counts and shares take in part of that weight.", "The d shell of Nd is wide enough to take in part of the neighbours' states, so its weight in the filled states can be too high.", "The remaining notes are on the crystal's structure and ground state.", "Nd is calculated as trivalent, with its 4f electrons held in the core, so their moment and levels are left out. Its PAW file is pslibrary's, regenerated with an added f projector that was set by agreement with VASP.", "The gap in r²SCAN is usually too narrow, but the 4f levels that are left out, above all Pr's and Tb's, can really lie inside a wide gap, and make the real one narrower still."], "values": {"filled_shells": {"Nd 5d": {"electrons_per_atom": 1.1, "centre_eV": -3.38, "lower_mark_eV": -5.8, "upper_mark_eV": -1.3}, "As 4s": {"electrons_per_atom": 1.3, "centre_eV": -6.95, "lower_mark_eV": -10.4, "upper_mark_eV": -0.6}, "As 4p": {"electrons_per_atom": 1.8, "centre_eV": -3.75, "lower_mark_eV": -6.2, "upper_mark_eV": -0.6}, "O 2p": {"electrons_per_atom": 4.9, "centre_eV": -2.98, "lower_mark_eV": -6.5, "upper_mark_eV": -1.0}}, "shares_within_0.3_eV_of_the_valence_band_top_percent": {"O 2p": 58, "As 4p": 19, "As 4s": 18, "Nd 5d": 2, "the rest": 3}, "shares_within_0.3_eV_of_the_conduction_band_bottom_percent": {"As 4p": 56, "O 2p": 15, "Nd 5d": 11, "As 4s": 2, "the rest": 17}, "shares_of_the_highest_filled_state_percent": {"O 2p": 57, "As 4s": 20, "As 4p": 19, "Nd 5d": 1, "the rest": 3}, "shares_of_the_lowest_empty_state_percent": {"As 4p": 53, "O 2p": 14, "Nd 5d": 13, "As 4s": 2, "the rest": 18}}, "structure": {"cell": {"a": 6.911, "b": 7.686, "c": 9.709, "alpha": 96.06, "beta": 104.14, "gamma": 104.46}, "sites": [["Nd", "2i", 0.2198, 0.0321, 0.4054], ["Nd", "2i", 0.2485, 0.5574, 0.3809], ["As", "2i", 0.1774, 0.2767, 0.0644], ["As", "2i", 0.2515, 0.4208, 0.7123], ["As", "2i", 0.3077, 0.8482, 0.7049], ["As", "2i", 0.3179, 0.7394, 0.0827], ["O", "2i", 0.0034, 0.2761, 0.6709], ["O", "2i", 0.1013, 0.8157, 0.9932], ["O", "2i", 0.1281, 0.9554, 0.6274], ["O", "2i", 0.1388, 0.6032, 0.6423], ["O", "2i", 0.1794, 0.516, 0.1152], ["O", "2i", 0.2219, 0.2512, 0.2438], ["O", "2i", 0.3436, 0.3691, 0.5616], ["O", "2i", 0.3621, 0.8358, 0.2602], ["O", "2i", 0.409, 0.8336, 0.5532]], "relaxed_in": "r²SCAN", "starting_structure": "a calculated one from the Materials Project"}, "ground_state": {"method": "r²SCAN", "program": "our DFT code", "energy_above_hull_meV_per_atom": 1, "magnetic_order_without_4f_moments": "none"}, "run_times": {"this_property": ["Our DFT code, r²SCAN single point with density of states (30 atoms, 48 k-points, 432-point k-mesh for the density of states): 3.0 min on 16 vCPUs (AMD EPYC)."]}}